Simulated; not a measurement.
{"formula": "Y3Sc5", "space_group": "P4/mmm", "property": "magnetic ground state among collinear orders", "method": {"name": "r²SCAN", "program": "dft", "known_error": "On metals with no moment on V to Ni or in an f shell in our tests, it told rightly whether a magnet has a net moment or is an antiferromagnet in 4 of 7, gave moments to 7 of 18 that have no magnetic order, and made weak magnets' moments several times too large. Its competing phases and elements may have used any of our builds. Put on one zero, their energies agreed within 0.13 meV per atom in nine of ten, but about one magnetic run in fifty ended in another state."}, "notes": ["The moments are spins alone, and a site's is that within a sphere whose radius is about 0.4 of its atom's shortest bond.", "A label such as Y1 counts that element's sites, in the structure's order.", "r²SCAN can give a metal moments that are too large, or that the real one lacks, and can choose the wrong order."], "caution": "Some of these results are doubtful; see the notes after them.", "structure": {"cell": {"a": 3.547, "c": 18.095}, "sites": [["Y", "1a", 0, 0, 0], ["Y", "2h", 0.5, 0.5, 0.1441], ["Sc", "1b", 0, 0, 0.5], ["Sc", "2g", 0, 0, 0.2741], ["Sc", "2h", 0.5, 0.5, 0.3871]], "relaxed_in": "r²SCAN", "starting_structure": "a calculated one from the Alexandria database"}, "values": {"magnetic_order": "ferrimagnetic", "kind_of_order_is_decided_in_this_method": false, "net_moment_μB_per_formula_unit": 0.36, "magnetisation_T": 0.018, "site_moments_μB": {"Y1": -0.55, "Y2": 0.06, "Sc1": -0.6, "Sc2": 0.63}, "spin_polarisation_at_fermi_level_percent": -4, "list_of_orders": [{"order": "the ground state's order (spins opposed in all of the Sc1–Sc2 pairs at 4.09 Å)", "energy_meV_per_magnetic_atom": -48}, {"order": "parallel spins (0.4 μB on only 2/5 of the Sc)", "energy_meV_per_magnetic_atom": -19.8}, {"order": "parallel spins (0.1 μB on Y)", "energy_meV_per_magnetic_atom": 0}]}, "ground_state": {"method": "r²SCAN", "program": "dft", "energy_above_hull_meV_per_atom": 83}, "notes_on_the_results": {"notes": ["By their coarse meshes of k-points, the list's energies can be several meV off.", "The polarisation is averaged over about 0.1 eV, and is negative since it favours the minority spin.", "Another structure of this formula, one from Alexandria in space group Pmm2, lies 40 meV per atom below the crystal.", "The magnetic order is undecided, since the lowest states are too close to rank with confidence. One of them has a net moment of 2.5 μB per formula unit, and the values are for another. Spins are parallel out to 3.55 Å, and opposed in all of the Sc1–Sc2 pairs at 4.09 Å and in all of the Sc2–Y1 pairs at 4.96 Å.", "This is the lowest state found from 43 collinear starts. The list's distances and energies, per magnetic atom, are from rougher runs with fewer k-points, on one structure close to the final one. With the two compared states relaxed and with the full k-points, this state lies 26 meV per magnetic atom below parallel spins. The atoms that count as magnetic here are 1/3 of the Y and 3/5 of the Sc."]}}